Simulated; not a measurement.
{"formula": "BaSrHfZrO6", "space_group": "F-43m", "property": "phonon spectrum", "method": {"name": "harmonic phonons by finite displacements in r²SCAN", "program": "Our DFT code for the forces and phonopy 4.13 for the interpolation, with our own scripts for the force constants and sums", "known_error": "In our tests of r²SCAN, 11 of 136 crystals with a measured structure had an imaginary mode, and in 7 crystals whose lowest mode was at 20i to 73i cm⁻¹, VASP's lay within 9 cm⁻¹ of it."}, "notes": ["The force constants are from frozen waves at 8 distinct wavevectors, on a superlattice that is at least 23 Å across.", "The LO–TO splitting is from Born charges and ε∞ found by perturbation theory in our DFT code with r²SCAN.", "The zone's boundary is listed only where a wave doubles the cell.", "The dispersion's lines are in the reciprocal axes of the conventional cell, and run from Γ up to the wave that doubles the primitive cell. At ζ = 0 the longitudinal modes have their shift for that direction.", "A negative frequency is an imaginary one.", "The values leave out spin–orbit coupling.", "The remaining notes are on the crystal's structure and ground state.", "The gap in r²SCAN is typically 20 to 30% too narrow, by our tests."], "caution": "Some of these results are doubtful; see the notes after them.", "values": {"has_imaginary_modes": true, "most_imaginary_frequency_cm-1": -131, "most_imaginary_at": "Γ", "highest_frequency_cm-1": 836, "optical_frequencies_at_gamma_cm-1": [-131, -131, -131, 19, 19, 19, 113, 113, 113, 190, 190, 190, 192, 192, 192, 278, 278, 278, 376, 376, 376, 541, 541, 541, 586, 586, 836], "frequencies_at_zone_boundary_cm-1": {"X": [-110, 30, 30, 76, 89, 89, 95, 95, 121, 141, 181, 181, 199, 199, 206, 226, 263, 263, 277, 277, 334, 334, 400, 424, 516, 529, 529, 595, 760, 806], "L": [-40, 29, 29, 69, 69, 75, 95, 100, 100, 130, 130, 161, 176, 206, 206, 231, 254, 254, 312, 312, 324, 324, 383, 414, 563, 563, 571, 571, 782, 794]}, "dispersion_cm-1": {"(ζ, 0, 0)": {"ζ = 0": [-131, -131, -131, 0, 0, 0, 19, 19, 84, 113, 113, 127, 190, 190, 190, 192, 192, 270, 278, 278, 368, 376, 376, 387, 541, 541, 586, 586, 723, 836], "ζ = 1/2": [-121, -22, -22, 60, 60, 74, 74, 82, 110, 110, 111, 154, 194, 194, 210, 218, 229, 229, 281, 281, 358, 358, 384, 408, 535, 535, 563, 591, 744, 822], "ζ = 1": [-110, 30, 30, 76, 89, 89, 95, 95, 121, 141, 181, 181, 199, 199, 206, 226, 263, 263, 277, 277, 334, 334, 400, 424, 516, 529, 529, 595, 760, 806]}, "(ζ, ζ, 0)": {"ζ = 0": [-131, -131, -131, 0, 0, 0, 19, 19, 84, 113, 113, 127, 190, 190, 190, 192, 192, 270, 278, 278, 368, 376, 376, 387, 541, 541, 586, 586, 723, 836], "ζ = 1/2": [-60, 25, 47, 50, 84, 87, 93, 99, 111, 119, 133, 159, 177, 212, 215, 231, 241, 272, 281, 285, 331, 343, 390, 414, 529, 560, 573, 578, 767, 805], "ζ = 1": [-110, 30, 30, 76, 89, 89, 95, 95, 121, 141, 181, 181, 199, 199, 206, 226, 263, 263, 277, 277, 334, 334, 400, 424, 516, 529, 529, 595, 760, 806]}, "(ζ, ζ, ζ)": {"ζ = 0": [-131, -131, -131, 0, 0, 0, 19, 19, 84, 113, 113, 127, 190, 190, 190, 192, 192, 270, 278, 278, 368, 376, 376, 387, 541, 541, 586, 586, 723, 836], "ζ = 1/4": [-101, -73, -73, 29, 29, 70, 70, 78, 99, 117, 117, 124, 179, 200, 200, 237, 237, 258, 271, 271, 362, 362, 375, 401, 549, 549, 581, 581, 743, 824], "ζ = 1/2": [-40, 29, 29, 69, 69, 75, 95, 100, 100, 130, 130, 161, 176, 206, 206, 231, 254, 254, 312, 312, 324, 324, 383, 414, 563, 563, 571, 571, 782, 794]}}, "density_of_states": {"bin_width_cm-1": 50, "percent_of_modes": [7, 13, 13, 9, 10, 11, 6, 5, 3, 0, 6, 8, 0, 0, 1, 4, 2], "percent_imaginary": 4.5}, "mean_frequency_cm-1": null, "zero_point_energy_meV_per_atom": null, "vibrational_entropy_J_per_K_mol_atoms": null, "isochoric_heat_capacity_J_per_K_mol_atoms": null}, "structure": {"cell": {"a": 8.326}, "sites": [["Ba", "4a", 0, 0, 0], ["Sr", "4b", 0.5, 0.5, 0.5], ["Hf", "4c", 0.25, 0.25, 0.25], ["Zr", "4d", 0.75, 0.75, 0.75], ["O", "24g", 0.0009, 0.25, 0.25]], "relaxed_in": "r²SCAN", "starting_structure": "a calculated one from the Materials Project"}, "ground_state": {"method": "r²SCAN", "program": "our DFT code", "energy_above_hull_meV_per_atom": 26, "magnetic_order": "none"}, "notes_on_the_results": {"notes": ["There are imaginary modes at 8 of the 8 wavevectors that were calculated. The lowest calculated mode is 131i cm⁻¹ at Γ. It has 100% of its kinetic energy on O. O moves furthest. So the crystal would distort at 0 K, unless zero-point motion prevents it. Heat can make such a structure stable, which harmonic phonons can't show.", "The optical frequencies at Γ are without the shift of the longitudinal modes, which takes none above the highest.", "The sums over the modes don't count as values, since they need every mode to be real. With every imaginary mode, which is 4.5% of all, taken as a real one of the same size, the sums over the zone give a mean frequency of 276 cm⁻¹, a zero-point energy of 51.4 meV per atom, and at 298 K an entropy of 28.5 and a heat capacity of 20.8 J/(K·mol of atoms). The lowest gap in the spectrum runs from 424 to 516 cm⁻¹.", "The remaining notes are on the crystal's structure and ground state.", "Another structure of this formula, one from the Materials Project in space group P2_1, lies 14 meV per atom below the crystal."]}, "run_times": {"this_property": ["Our DFT code, r²SCAN single point, 20 runs: from 8 s (10 atoms, 4×4×4 k-mesh) to 24 s (20 atoms, 32 k-points) on 4 vCPUs (AMD EPYC), summing to 6.2 min.", "Our DFT code, r²SCAN single point, 44 runs (40 atoms, 16 k-points): 9 to 25 s each on 16 vCPUs, summing to 11 min.", "Our DFT code, r²SCAN DFPT permittivity and Born charges with their ground state (10 atoms, 4×4×4 k-mesh, further k-points of its own for the field's response): 27 s on 4 vCPUs (Intel Xeon Platinum 8375C).", "phonopy, phonon spectrum and thermal properties from given force constants (10 atoms): 3 s on 4 vCPUs (AMD EPYC).", "phonopy, phonon density of states from given force constants (10 atoms): 3 s on 4 vCPUs (AMD EPYC).", "phonopy, phonon dispersion from given force constants (10 atoms): 2 s on 4 vCPUs (AMD EPYC).", "Together these used 3.4 vCPU-hours."]}}